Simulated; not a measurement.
{"formula": "K2TeI6", "space_group": "P2_1/c", "property": "point defect", "of": {"defect": "Nb on Te's site"}, "method": {"name": "r²SCAN+rVV10 supercell at one k-point, searched from several starting structures in PBEsol, corrected for its size, and set against HSE06's band edges", "program": "VASP 6.6.1, with our DFT code for the band edges and the permittivity, and pydefect 0.10.1 for the correction"}, "notes": ["Charges from +1 to −3 were calculated, in a supercell of 54 atoms whose images lie 11.4 Å apart. There, at one mean-value k-point, away from Γ, VASP relaxed 23 defect structures with PBEsol, and then, with r²SCAN+rVV10, the best at each charge that the defect held. A relaxation stops, often at its first step in the second functional, once it is predicted to gain under 4 meV more in the first or 8 meV in the second, and that gain is counted. One that runs out of steps may have up to 50 meV left. The size correction (after Kumagai and Oba) uses a static permittivity of 8.2 to 8.8 by axis.", "Each charge's spin was chosen at a k-point that splits degenerate levels, and in PBEsol unless another came close there, so a higher one may be the true one. Only the nearest neighbours are listed, so longer bonds may be left out.", "The remaining notes are on the crystal's structure and ground state.", "The gap of a halide in r²SCAN+rVV10 is typically 25 to 35% too narrow, by our tests.", "With spin–orbit coupling a gap in r²SCAN+rVV10 is usually too narrow, so it needn't be nearer the real one than the gap without."], "caution": "Some of these results are doubtful; see the notes after them.", "values": {"stable_charges": null, "transition_levels": null, "formation_energy_with_fermi_level_at_valence_band_top_eV": null, "formation_energy_with_fermi_level_in_mid_gap_eV": null}, "structure": {"cell": {"a": 7.889, "b": 8.269, "c": 13.759, "beta": 124.45}, "sites": [["K", "4e", 0.2818, 0.0854, 0.7532], ["Te", "2a", 0, 0, 0], ["I", "4e", 0.1636, 0.0047, 0.2533], ["I", "4e", 0.2307, 0.6976, 0.0382], ["I", "4e", 0.3529, 0.1968, 0.0466]], "relaxed_in": "r²SCAN+rVV10", "starting_structure": "a calculated one from the Materials Project"}, "ground_state": {"method": "r²SCAN+rVV10", "program": "our DFT code", "energy_above_hull_meV_per_atom": 0, "magnetic_order": "none"}, "notes_on_the_results": {"notes": ["The band edges are HSE06's, by our DFT code, 2.2 eV apart. Aligned by the mean electrostatic potential, HSE06's valence-band top lies 0.21 eV below r²SCAN+rVV10's, and its conduction-band bottom 0.15 eV above r²SCAN+rVV10's, whose gap is 1.81 eV with the supercell's settings. These values leave out spin–orbit coupling, which narrows the ground state's gap by 0.24 eV. Unless it is said below, a deep level stays put while those edges move, so its depth changes by that edge's shift.", "The defect's levels aren't settled, since at a charge of −2 a run didn't finish or didn't settle, and at a charge of −3 the whole cell rearranged. Started from the same rearrangement, the perfect supercell gains nothing that matters in PBEsol, so the rearrangement is the defect's own, and reaches too far for this cell.", "The study goes on without counting those runs of the defect, so none of the numbers below is settled. As the Fermi level rises through the gap, the defect's charge goes from +1 to 0, then −1. (+1/0) lies 0.84 eV above the valence-band top and 1.33 eV below the conduction-band bottom. (0/−1) lies 1.76 eV above the valence-band top and 0.41 eV below the conduction-band bottom. A missing state could only deepen the donor level.", "At a charge of +1, it has 6 I at 2.79 Å, where Te had 6 I at 2.96 Å. At a charge of 0, with one unpaired electron and 95% of the atoms' spin on one Nb, it has 6 I at 2.83 Å, where Te had 6 I at 2.96 Å. At a charge of −1, with two unpaired electrons and 96% of the atoms' spin on one Nb, it has 6 I at 2.89 Å, where Te had 6 I at 2.96 Å.", "Formation energy, not settled: 0.20 eV with the Fermi level in mid-gap (−0.64 eV at the valence-band top and −0.21 eV at the conduction-band bottom), with chemical potentials, counted from the elements at 0 K, of −2.06 eV for Nb and 0.00 eV for Te, in equilibrium with elemental Te, solid KI from the Materials Project and solid NbTe₄I (structure by analogy). By these energies the crystal can't form from I₂ at 1000 K and 1 bar (−1.06 eV for I), so the growth that needs the least of that gas is taken, whether or not it is the best. Where the energy is below zero, the defect would form until it had moved the Fermi level.", "At a charge of +1 the defect can capture an electron from the conduction-band bottom, which frees 1.33 eV. Its luminescence isn't settled, since its levels aren't, so these numbers are only for information. The atoms then move, by 3.3 amu^½ Å in mass-weighted distance, and give 0.22 eV to phonons, so the emission peaks at 1.10 eV. Of that relaxation, 0.12 eV is the correction for the cell's size, mostly for the ions' polarisation beyond it. The motion and its forces are only those within the cell. By the forces that set off that motion, the phonons' mean energy is 14 meV, and so the Huang–Rhys factor is 16. That makes the band 0.13 eV wide at half its height in the cold, and 0.26 eV at 300 K. The two states' parabolas cross 1.4 eV up, which is the classical barrier to capture without light. Any error in HSE06's gap passes into these energies.", "At a charge of −2 and −3 at least one starting structure didn't settle, or rearranged the whole cell, and is left out. Where Nb has a partly filled d or f shell, its levels are less sure, since r²SCAN misplaces such a shell.", "These further numbers aren't settled. Another state at a charge of −3 isn't counted, since the whole cell rearranged. If it is counted, then by r²SCAN+rVV10's own states, at +1, 0, −1, −2 and −3, the uncounted state at a charge of −3 misses being stable by 0.71 eV.", "The remaining notes are on the crystal's structure and ground state.", "Only estimates put some other structures of this formula higher, so one may still be lower. They rest partly on a stored DFT result in our DFT code's r²SCAN, shifted by a fit to the scale of our DFT code's r²SCAN+rVV10, and partly on a structure that a learned potential relaxed, and DFT didn't.", "The ground state's band edges weren't searched for again with spin–orbit coupling, so its gap with that may be too wide."], "on_the_method": {"known_error": "Twenty donors' levels were 0.15 eV from measured ones on average, but the seven deeper than 0.1 eV were 0.4 off and the worst 1.4; formation energies were 0.5 eV off for Schottky and Frenkel pairs, nearly all in halides, and a like calculation of neutral oxygen vacancies was 0.8 eV off."}}, "run_times": {"this_property": ["Our DFT code, r²SCAN single point (18 atoms, 18 k-points): 20 s on 4 vCPUs (AMD EPYC).", "Our DFT code, r²SCAN single point (18 atoms, 60 k-points): 16 s on 16 vCPUs (AMD EPYC).", "Our DFT code, r²SCAN single point with band energies, 6 runs (18 atoms): from 9 s (36 k-points, bands at 4 k-points) to 25 s (18 k-points, bands at 56 k-points) on 16 vCPUs (AMD EPYC), summing to 86 s.", "Our DFT code, HSE06 single point with band energies (18 atoms, 18 k-points, bands at 4 k-points): 3.4 min on 32 vCPUs (AMD EPYC).", "Our DFT code, r²SCAN DFPT Γ-point phonons, permittivity and Born charges with their ground state (18 atoms, 24 k-points, further k-points of its own for the field's response): 3.5 min on 16 vCPUs (Intel Xeon).", "pydefect, finite-size charge corrections, 26 runs: 2 to 3 s each on 4 vCPUs, summing to 64 s.", "Its runs, timed or not, include those on the perfect crystal, and any on an element, but not those behind its hull of competing phases."]}}